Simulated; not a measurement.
{"formula": "Mg2SiO4", "space_group": "Pnma", "property": "relaxed structure and ground state", "method": {"name": "BEEF-vdW", "program": "VASP 6.6.1", "in_general": "The crystal is relaxed with density functional theory in VASP, a plane-wave PAW code, using BEEF-vdW, a nonlocal van der Waals functional that was trained on molecules, solids and surfaces, with spin. DFT starts from a learned potential's guess (PET-MAD or PET-OMat) where that lies near the starting structure, and from the starting structure too where the guess goes far. A few collinear magnetic orders are tried wherever a moment survives, and the relaxation keeps the starting symmetry unless such an order lowers it. All this is at 0 K, for perfectly ordered crystals, without zero-point energy, spin–orbit coupling or a Hubbard U. VASP gives the energies, forces and stresses, and our own optimiser moves the atoms and the cell, with the stress corrected for the finite cutoff."}, "structure": {"cell": {"a": 10.359, "b": 6.064, "c": 4.811}, "sites": [["Mg", "4a", 0, 0, 0], ["Mg", "4c", 0.2218, 0.25, 0.4919], ["Si", "4c", 0.4062, 0.25, 0.9257], ["O", "4c", 0.0523, 0.25, 0.7221], ["O", "4c", 0.4083, 0.25, 0.2641], ["O", "8d", 0.1625, 0.534, 0.2775]], "relaxed_in": "BEEF-vdW", "starting_structure": "a measured one from the Crystallography Open Database", "before_relaxation": {"space_group": "Pnma", "cell": {"a": 10.201, "b": 5.983, "c": 4.755}, "sites": [["Mg", "4a", 0, 0, 0], ["Mg", "4c", 0.2227, 0.25, 0.4915], ["Si", "4c", 0.406, 0.25, 0.9264], ["O", "4c", 0.0531, 0.25, 0.7211], ["O", "4c", 0.4084, 0.25, 0.2653], ["O", "8d", 0.1627, 0.5332, 0.2778]]}}, "values": {"volume_Å3_per_atom": 10.79, "density_g_per_cm3": 3.09, "formation_energy_eV_per_atom": -2.858, "band_gap_eV": 4.85, "least_direct_gap_eV": 4.85, "magnetic_order": "none"}, "measured": ["Measured at an unlisted temperature: a = 10.201 Å, b = 5.983 Å and c = 4.755 Å (Yamazaki and Toraya, Journal of Applied Crystallography, 1999; COD 9014297). The relaxed volume is 4.1% larger. In the measured cell, the relaxed fractional coordinates put every atom within 0.01 Å of its measured place."], "notes_on_the_results": {"notes": ["Relaxed Mg₂SiO₄: space group Pnma, 28 atoms in the primitive cell, 10.79 Å³ per atom, 3.09 g/cm³", "Neighbours: Mg1 has 6 O (2 at 2.09, 2 at 2.12 and 2 at 2.16 Å) [MgO₆ octahedron, angles 75 to 105°]. Mg2 has 6 O at 2.08 to 2.25 Å [MgO₆ octahedron, angles 71 to 110°]. Si has 4 O (1 at 1.63, 2 at 1.65 and 1 at 1.67 Å) [SiO₄ tetrahedron, angles 102 to 116°]. O1 has 1 Si at 1.67 Å and 3 Mg (1 at 2.08 and 2 at 2.09 Å). O2 has 1 Si at 1.63 Å and 3 Mg (2 at 2.12 and 1 at 2.22 Å). O3 has 1 Si at 1.65 Å and 3 Mg (1 at 2.10, 1 at 2.16 and 1 at 2.25 Å). The shortest Mg–Si distance is 2.73 Å, Mg–Mg 3.03 Å and Si–Si 3.67 Å.", "Formation energy: −2.858 eV per atom, from hcp Mg (space group P6_3/mmc), Si (space group Fd-3m) and O₂ molecules.", "Magnetism: no moments survive from a start with parallel spins.", "Band gap (BEEF-vdW): 4.85 eV, direct, at Γ."]}, "run_times": {"this_calculation": ["VASP, BEEF-vdW single point, 2 runs (28 atoms): 82 s (18 k-points, spin-polarised, light settings) and 2.4 min (90 k-points) on 32 vCPUs (Intel Xeon).", "The learned potential PET-OMat, finite-difference Hessian to precondition DFT's relaxation (28 atoms): 11 s on 4 vCPUs (AMD EPYC).", "VASP, BEEF-vdW relaxation (28 atoms, 18 k-points, 4 steps): 3.8 min on 32 vCPUs (AMD EPYC).", "VASP, BEEF-vdW single point with band energies (28 atoms, 36 k-points, bands at 76 k-points): 3.1 min on 32 vCPUs (AMD EPYC).", "Together these used 5.7 vCPU-hours."]}}